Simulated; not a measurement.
{"material": "amorphous Tm₀.₉Ta₀.₁O₁.₆ on GaN", "family": "amorphous insulators on GaN and silicon carbide", "design": {"channel": "GaN", "host": "Tm", "guest": "Ta", "share": 0.1, "nitrogen": 0}, "what": "one periodic stack of amorphous Tm₀.₉Ta₀.₁O₁.₆ and GaN(0001), with two interfaces", "formula": "Ga120Ta4Tm36H18N120O73", "method": "Quenched from the melt with the learned potential PET-MAD, and partly relaxed in r²SCAN (our DFT code) with the channel's inner planes held. The barriers use this stack's line-up, HSE06 edges for the channel, and dielectric-dependent PBE0 edges for the vibrating glass. The channel is two mirrored halves, whose backs are capped with hydrogen and face each other across a gap.", "check_against_measurements": {"summary": "Barriers for holes were compared with 18 photoemission values from three groups, mostly of simple oxides on GaN. A change of insulator within one group's values was 0.63 eV off, against 1.03 eV for predicting no change, but among the metal oxides alone it was hardly better than predicting no change. Barriers for electrons failed the same check (1.6 eV off, no better than no change), and oxynitrides, the interface's own dipole and the other properties are unchecked.", "properties": {"barrier for holes": {"bar": "missed, with an error in a change of 0.63 eV, where 0.5 was allowed and predicting no change gives 1.03", "least_change_taken_as_resolved": "0.65 eV"}}, "failed": {"barrier for electrons": "an error in a change of 1.63 eV, against a bar of 0.50 and 1.60 for predicting no change"}}, "known_limit": "Against 12 measured cases on GaN and SiC, ten of this method's conduction edges were within about 0.8 eV, as often high as low. MgO's was about 3 eV too low, and that of an oxide of Al and Ti 1.5 eV too high. So a change in the barrier for electrons between insulators was no better than predicting none. Where our DFT code holds a lanthanide's 4f shell in the core, it uses pslibrary's PAW files with an added f projector. That projector was set by agreement with VASP, so a repeat in VASP isn't wholly independent.", "caveats": ["The learned potential treated Tm as Lu. DFT has Tm with its 4f shell in the core, so the edges leave out any 4f levels.", "By our own rule, a cell is partly crystallised if its cations' strongest Bragg peak is over half a perfect crystal's. Glassy ones have 0.15 to 0.4 of it, and some lie between.", "The hybrid's gaps of these glasses can miss those of real films by about 2 eV either way. Silica's is 9.9 eV against a measured 8.9 (Afanas'ev and Stesmans, 2000), and MgO's barriers on GaN are 2.3 eV for holes and 0.1 for electrons, against a measured 1.2 and 2.8 (Supardan and colleagues, 2019)."], "quench_ps": 13.8, "partly_crystallised": false, "strongest_bragg_peak_of_the_cations": 0.395, "barriers_ev": {"electrons": 0.874, "holes": 1.769}, "r2scan_gap_at_one_k_point_ev": 2.135, "largest_force_left_ev_angstrom": 0.47, "structure_from_learned_potential": {"lattice_angstrom": [[9.567, 5.524, 0.0], [-9.567, 5.524, 0.0], [0.0, 0.0, 45.134]], "sites_fractional": [["Ga", 0.0106, 0.5026, 0.6204], ["Ga", 0.1646, 0.829, 0.621], ["Ga", 0.9946, 0.9878, 0.6228], ["Ga", 0.1665, 0.3307, 0.62], ["Ga", 0.3383, 0.6761, 0.6215], ["Ga", 0.3271, 0.1573, 0.6219], ["Ga", 0.494, 0.4897, 0.6234], ["Ga", 0.6655, 0.8265, 0.6214], ["Ga", 0.5083, 0.0013, 0.6223], ["Ga", 0.6669, 0.3306, 0.6217], ["Ga", 0.8275, 0.6582, 0.6212], ["Ga", 0.838, 0.1697, 0.6211], ["N", 0.1707, 0.6685, 0.6059], ["N", 0.3363, 0.9958, 0.6081], ["N", 0.1615, 0.1593, 0.6077], ["N", 0.3342, 0.5023, 0.6084], ["N", 0.5055, 0.8357, 0.6068], ["N", 0.4966, 0.3261, 0.6079], ["N", 0.6605, 0.6579, 0.6075], ["N", 0.8329, 0.9973, 0.6083], ["N", 0.6697, 0.1669, 0.607], ["N", 0.8366, 0.4958, 0.6078], ["N", 0.9959, 0.8256, 0.607], ["N", 0.0026, 0.3325, 0.6061], ["Ga", 0.1674, 0.6671, 0.5635], ["Ga", 0.3342, 0.9995, 0.5646], ["Ga", 0.1657, 0.1652, 0.5643], ["Ga", 0.3342, 0.501, 0.5647], ["Ga", 0.5008, 0.8339, 0.564], ["Ga", 0.4995, 0.3326, 0.5646], ["Ga", 0.6655, 0.6653, 0.5643], ["Ga", 0.8335, 0.9996, 0.5646], ["Ga", 0.6668, 0.1665, 0.5641], ["Ga", 0.8338, 0.4994, 0.5643], ["Ga", 0.9995, 0.8325, 0.5641], ["Ga", 0.0001, 0.3331, 0.5635], ["N", 0.0, 0.5, 0.5499], ["N", 0.1667, 0.8333, 0.5499], ["N", 0.0, 0.0, 0.5499], ["N", 0.1667, 0.3333, 0.5499], ["N", 0.3333, 0.6667, 0.5499], ["N", 0.3333, 0.1667, 0.5499], ["N", 0.5, 0.5, 0.5499], ["N", 0.6667, 0.8333, 0.5499], ["N", 0.5, 0.0, 0.5499], ["N", 0.6667, 0.3333, 0.5499], ["N", 0.8333, 0.6667, 0.5499], ["N", 0.8333, 0.1667, 0.5499], ["Ga", 0.0, 0.5, 0.5066], ["Ga", 0.1667, 0.8333, 0.5066], ["Ga", 0.0, 0.0, 0.5066], ["Ga", 0.1667, 0.3333, 0.5066], ["Ga", 0.3333, 0.6667, 0.5066], ["Ga", 0.3333, 0.1667, 0.5066], ["Ga", 0.5, 0.5, 0.5066], ["Ga", 0.6667, 0.8333, 0.5066], ["Ga", 0.5, 0.0, 0.5066], ["Ga", 0.6667, 0.3333, 0.5066], ["Ga", 0.8333, 0.6667, 0.5066], ["Ga", 0.8333, 0.1667, 0.5066], ["N", 0.1667, 0.6667, 0.4924], ["N", 0.3333, 1.0, 0.4924], ["N", 0.1667, 0.1667, 0.4924], ["N", 0.3333, 0.5, 0.4924], ["N", 0.5, 0.8333, 0.4924], ["N", 0.5, 0.3333, 0.4924], ["N", 0.6667, 0.6667, 0.4924], ["N", 0.8333, 1.0, 0.4924], ["N", 0.6667, 0.1667, 0.4924], ["N", 0.8333, 0.5, 0.4924], ["N", 0.0, 0.8333, 0.4924], ["N", 1.0, 0.3333, 0.4924], ["Ga", 0.1667, 0.6667, 0.449], ["Ga", 0.3333, 1.0, 0.449], ["Ga", 0.1667, 0.1667, 0.449], ["Ga", 0.3333, 0.5, 0.449], ["Ga", 0.5, 0.8333, 0.449], ["Ga", 0.5, 0.3333, 0.449], ["Ga", 0.6667, 0.6667, 0.449], ["Ga", 0.8333, 1.0, 0.449], ["Ga", 0.6667, 0.1667, 0.449], ["Ga", 0.8333, 0.5, 0.449], ["Ga", 0.0, 0.8333, 0.449], ["Ga", 1.0, 0.3333, 0.449], ["N", 0.0, 0.5, 0.4348], ["N", 0.1667, 0.8333, 0.4348], ["N", 0.0, 0.0, 0.4348], ["N", 0.1667, 0.3333, 0.4348], ["N", 0.3333, 0.6667, 0.4348], ["N", 0.3333, 0.1667, 0.4348], ["N", 0.5, 0.5, 0.4348], ["N", 0.6667, 0.8333, 0.4348], ["N", 0.5, 0.0, 0.4348], ["N", 0.6667, 0.3333, 0.4348], ["N", 0.8333, 0.6667, 0.4348], ["N", 0.8333, 0.1667, 0.4348], ["Ga", 0.0, 0.5, 0.3915], ["Ga", 0.1667, 0.8333, 0.3915], ["Ga", 0.0, 0.0, 0.3915], ["Ga", 0.1667, 0.3333, 0.3915], ["Ga", 0.3333, 0.6667, 0.3915], ["Ga", 0.3333, 0.1667, 0.3915], ["Ga", 0.5, 0.5, 0.3915], ["Ga", 0.6667, 0.8333, 0.3915], ["Ga", 0.5, 0.0, 0.3915], ["Ga", 0.6667, 0.3333, 0.3915], ["Ga", 0.8333, 0.6667, 0.3915], ["Ga", 0.8333, 0.1667, 0.3915], ["N", 0.1667, 0.6667, 0.3773], ["N", 0.3333, 1.0, 0.3773], ["N", 0.1667, 0.1667, 0.3773], ["N", 0.3333, 0.5, 0.3773], ["N", 0.5, 0.8333, 0.3773], ["N", 0.5, 0.3333, 0.3773], ["N", 0.6667, 0.6667, 0.3773], ["N", 0.8333, 1.0, 0.3773], ["N", 0.6667, 0.1667, 0.3773], ["N", 0.8333, 0.5, 0.3773], ["N", 0.0, 0.8333, 0.3773], ["N", 1.0, 0.3333, 0.3773], ["H", 0.3333, 1.0, 0.3547], ["H", 0.1667, 0.1667, 0.3547], ["H", 0.3333, 0.5, 0.3547], ["H", 0.5, 0.8333, 0.3547], ["H", 0.6667, 0.6667, 0.3547], ["H", 0.6667, 0.1667, 0.3547], ["H", 0.8333, 0.5, 0.3547], ["H", 0.0, 0.8333, 0.3547], ["H", 1.0, 0.3333, 0.3547], ["Ga", 0.0017, 0.5016, 0.0007], ["Ga", 0.1666, 0.8349, 0.9988], ["Ga", 0.9995, 0.0002, 0.9993], ["Ga", 0.1665, 0.3372, 0.0007], ["Ga", 0.3318, 0.6686, 0.0024], ["Ga", 0.3304, 0.1652, 0.9991], ["Ga", 0.4966, 0.5012, 0.0012], ["Ga", 0.6633, 0.8346, 0.0001], ["Ga", 0.4977, 0.0031, 0.0011], ["Ga", 0.6659, 0.3371, 0.001], ["Ga", 0.8294, 0.6689, 0.0011], ["Ga", 0.8307, 0.1673, 0.0009], ["N", 0.1653, 0.6702, 0.015], ["N", 0.3301, 0.0003, 0.0142], ["N", 0.1642, 0.168, 0.0137], ["N", 0.3311, 0.5009, 0.0154], ["N", 0.4998, 0.8371, 0.015], ["N", 0.4965, 0.3324, 0.0143], ["N", 0.6636, 0.6683, 0.0147], ["N", 0.8326, 0.0004, 0.0138], ["N", 0.6656, 0.1695, 0.0147], ["N", 0.8342, 0.5035, 0.0142], ["N", 0.9989, 0.8345, 0.0138], ["N", 0.9984, 0.3337, 0.0145], ["Ga", 0.1664, 0.6676, 0.0578], ["Ga", 0.3326, 0.9999, 0.0574], ["Ga", 0.1664, 0.1667, 0.0571], ["Ga", 0.333, 0.4998, 0.0581], ["Ga", 0.5005, 0.8341, 0.0579], ["Ga", 0.4992, 0.3326, 0.0574], ["Ga", 0.6663, 0.667, 0.0578], ["Ga", 0.8336, 0.9999, 0.0572], ["Ga", 0.6666, 0.167, 0.0577], ["Ga", 0.8337, 0.5005, 0.0576], ["Ga", 0.0005, 0.8338, 0.0572], ["Ga", 0.0, 0.3335, 0.0577], ["N", 0.0, 0.5, 0.0717], ["N", 0.1667, 0.8333, 0.0717], ["N", 0.0, 0.0, 0.0717], ["N", 0.1667, 0.3333, 0.0717], ["N", 0.3333, 0.6667, 0.0717], ["N", 0.3333, 0.1667, 0.0717], ["N", 0.5, 0.5, 0.0717], ["N", 0.6667, 0.8333, 0.0717], ["N", 0.5, 0.0, 0.0717], ["N", 0.6667, 0.3333, 0.0717], ["N", 0.8333, 0.6667, 0.0717], ["N", 0.8333, 0.1667, 0.0717], ["Ga", 0.0, 0.5, 0.1151], ["Ga", 0.1667, 0.8333, 0.1151], ["Ga", 0.0, 0.0, 0.1151], ["Ga", 0.1667, 0.3333, 0.1151], ["Ga", 0.3333, 0.6667, 0.1151], ["Ga", 0.3333, 0.1667, 0.1151], ["Ga", 0.5, 0.5, 0.1151], ["Ga", 0.6667, 0.8333, 0.1151], ["Ga", 0.5, 0.0, 0.1151], ["Ga", 0.6667, 0.3333, 0.1151], ["Ga", 0.8333, 0.6667, 0.1151], ["Ga", 0.8333, 0.1667, 0.1151], ["N", 0.1667, 0.6667, 0.1293], ["N", 0.3333, 1.0, 0.1293], ["N", 0.1667, 0.1667, 0.1293], ["N", 0.3333, 0.5, 0.1293], ["N", 0.5, 0.8333, 0.1293], ["N", 0.5, 0.3333, 0.1293], ["N", 0.6667, 0.6667, 0.1293], ["N", 0.8333, 1.0, 0.1293], ["N", 0.6667, 0.1667, 0.1293], ["N", 0.8333, 0.5, 0.1293], ["N", 0.0, 0.8333, 0.1293], ["N", 1.0, 0.3333, 0.1293], ["Ga", 0.1667, 0.6667, 0.1726], ["Ga", 0.3333, 1.0, 0.1726], ["Ga", 0.1667, 0.1667, 0.1726], ["Ga", 0.3333, 0.5, 0.1726], ["Ga", 0.5, 0.8333, 0.1726], ["Ga", 0.5, 0.3333, 0.1726], ["Ga", 0.6667, 0.6667, 0.1726], ["Ga", 0.8333, 1.0, 0.1726], ["Ga", 0.6667, 0.1667, 0.1726], ["Ga", 0.8333, 0.5, 0.1726], ["Ga", 0.0, 0.8333, 0.1726], ["Ga", 1.0, 0.3333, 0.1726], ["N", 0.0, 0.5, 0.1868], ["N", 0.1667, 0.8333, 0.1868], ["N", 0.0, 0.0, 0.1868], ["N", 0.1667, 0.3333, 0.1868], ["N", 0.3333, 0.6667, 0.1868], ["N", 0.3333, 0.1667, 0.1868], ["N", 0.5, 0.5, 0.1868], ["N", 0.6667, 0.8333, 0.1868], ["N", 0.5, 0.0, 0.1868], ["N", 0.6667, 0.3333, 0.1868], ["N", 0.8333, 0.6667, 0.1868], ["N", 0.8333, 0.1667, 0.1868], ["Ga", 0.0, 0.5, 0.2302], ["Ga", 0.1667, 0.8333, 0.2302], ["Ga", 0.0, 0.0, 0.2302], ["Ga", 0.1667, 0.3333, 0.2302], ["Ga", 0.3333, 0.6667, 0.2302], ["Ga", 0.3333, 0.1667, 0.2302], ["Ga", 0.5, 0.5, 0.2302], ["Ga", 0.6667, 0.8333, 0.2302], ["Ga", 0.5, 0.0, 0.2302], ["Ga", 0.6667, 0.3333, 0.2302], ["Ga", 0.8333, 0.6667, 0.2302], ["Ga", 0.8333, 0.1667, 0.2302], ["N", 0.1667, 0.6667, 0.2444], ["N", 0.3333, 1.0, 0.2444], ["N", 0.1667, 0.1667, 0.2444], ["N", 0.3333, 0.5, 0.2444], ["N", 0.5, 0.8333, 0.2444], ["N", 0.5, 0.3333, 0.2444], ["N", 0.6667, 0.6667, 0.2444], ["N", 0.8333, 1.0, 0.2444], ["N", 0.6667, 0.1667, 0.2444], ["N", 0.8333, 0.5, 0.2444], ["N", 0.0, 0.8333, 0.2444], ["N", 1.0, 0.3333, 0.2444], ["H", 0.3333, 1.0, 0.267], ["H", 0.1667, 0.1667, 0.267], ["H", 0.3333, 0.5, 0.267], ["H", 0.5, 0.8333, 0.267], ["H", 0.6667, 0.6667, 0.267], ["H", 0.6667, 0.1667, 0.267], ["H", 0.8333, 0.5, 0.267], ["H", 0.0, 0.8333, 0.267], ["H", 1.0, 0.3333, 0.267], ["Tm", 0.3247, 0.8346, 0.8044], ["O", 0.8022, 0.6397, 0.6616], ["O", 0.2223, 0.2761, 0.8372], ["O", 0.6067, 0.7888, 0.8319], ["O", 0.0102, 0.3442, 0.9081], ["Tm", 0.4063, 0.4079, 0.7434], ["Tm", 0.4091, 0.3314, 0.8663], ["O", 0.1526, 0.8359, 0.9578], ["O", 0.4998, 0.5164, 0.8361], ["O", 0.4413, 0.0822, 0.7186], ["O", 0.4741, 0.2067, 0.8456], ["O", 0.4405, 0.5943, 0.7194], ["Tm", 0.8109, 0.8422, 0.9315], ["O", 0.8127, 0.5126, 0.9061], ["O", 0.6643, 0.8184, 0.6628], ["Tm", 0.9936, 0.173, 0.9352], ["Tm", 0.9599, 0.2676, 0.7457], ["O", 0.3277, 0.7524, 0.7229], ["O", 0.0253, 0.5167, 0.9603], ["O", 0.5838, 0.433, 0.7225], ["O", 0.4924, 0.3256, 0.9073], ["O", 0.4732, 0.5897, 0.7773], ["Tm", 0.6667, 0.1793, 0.937], ["Tm", 0.3377, 0.8907, 0.6864], ["O", 0.7314, 0.2505, 0.8905], ["Tm", 0.122, 0.1518, 0.6842], ["O", 0.3362, 0.2724, 0.781], ["O", 0.6118, 0.8935, 0.7277], ["O", 0.9943, 0.9977, 0.9575], ["O", 0.8461, 0.1877, 0.662], ["O", 0.0533, 0.0034, 0.7684], ["Tm", 0.1783, 0.9974, 0.926], ["Tm", 0.0793, 0.1397, 0.8035], ["Tm", 0.5926, 0.0853, 0.7495], ["O", 0.3704, 0.0245, 0.7822], ["Tm", 0.7969, 0.0973, 0.8707], ["O", 0.3346, 0.6734, 0.9623], ["Tm", 0.4824, 0.2298, 0.8002], ["O", 0.6684, 0.6728, 0.9001], ["O", 0.5255, 0.8896, 0.7806], ["Ta", 0.9023, 0.4186, 0.8828], ["O", 0.5334, 0.0049, 0.6638], ["Ta", 0.6422, 0.6485, 0.8076], ["O", 0.984, 0.8135, 0.9056], ["O", 0.3995, 0.8522, 0.848], ["Ta", 0.7064, 0.9655, 0.8074], ["O", 0.6975, 0.5314, 0.7879], ["O", 0.3372, 0.4663, 0.8953], ["Tm", 0.4937, 0.052, 0.8699], ["Ta", 0.4535, 0.7332, 0.7476], ["Tm", 0.1919, 0.5341, 0.932], ["O", 0.6684, 0.3257, 0.6629], ["Tm", 0.21, 0.762, 0.872], ["O", 0.8832, 0.525, 0.8515], ["Tm", 0.8309, 0.6763, 0.8758], ["O", 0.3025, 0.1367, 0.6626], ["O", 0.9551, 0.5339, 0.7725], ["O", 0.3464, 0.7149, 0.9022], ["O", 0.1561, 0.8209, 0.6616], ["O", 0.4899, 0.4925, 0.9608], ["Tm", 0.1441, 0.3459, 0.8715], ["O", 0.8111, 0.7161, 0.8303], ["Tm", 0.6395, 0.6404, 0.6877], ["Tm", 0.1039, 0.6355, 0.7387], ["Tm", 0.9755, 0.7709, 0.6884], ["O", 0.7269, 0.8147, 0.7829], ["Tm", 0.9842, 0.6582, 0.9379], ["O", 0.6738, 0.3477, 0.9602], ["Tm", 0.4827, 0.2706, 0.687], ["O", 0.2965, 0.9607, 0.8925], ["O", 0.8119, 0.7652, 0.7175], ["O", 0.7744, 0.2572, 0.725], ["Tm", 0.9293, 0.6244, 0.8105], ["O", 0.2802, 0.2248, 0.7187], ["O", 0.8264, 0.1698, 0.9597], ["O", 0.1293, 0.7667, 0.8267], ["O", 0.0471, 0.5048, 0.6605], ["O", 0.9423, 0.107, 0.7164], ["O", 0.6551, 0.8356, 0.9591], ["O", 0.0976, 0.4495, 0.7209], ["O", 0.0683, 0.5904, 0.8997], ["Tm", 0.8581, 0.928, 0.7455], ["O", 0.9884, 0.9615, 0.6638], ["Tm", 0.7591, 0.4477, 0.7476], ["O", 0.1702, 0.1871, 0.9042], ["Tm", 0.4498, 0.6673, 0.8682], ["O", 0.1726, 0.3315, 0.6612], ["O", 0.9447, 0.3127, 0.8544], ["Tm", 0.3321, 0.3295, 0.9349], ["O", 0.3067, 0.1535, 0.9586], ["O", 0.5013, 0.0126, 0.9601], ["O", 0.6036, 0.9957, 0.9017], ["O", 0.2512, 0.5507, 0.8456], ["O", 0.6486, 0.2634, 0.7747], ["Tm", 0.4873, 0.8412, 0.9368], ["Tm", 0.23, 0.5197, 0.6828], ["O", 0.4834, 0.461, 0.6643], ["Tm", 0.248, 0.0451, 0.7462], ["O", 0.8176, 0.6707, 0.9593], ["Tm", 0.8608, 0.3773, 0.6834], ["O", 0.65, 0.0609, 0.8338], ["O", 0.9152, 0.5615, 0.7127], ["O", 0.1702, 0.349, 0.9588], ["O", 0.1002, 0.3176, 0.7833], ["O", 0.146, 0.8492, 0.7239], ["O", 0.8696, 0.0178, 0.9032], ["Tm", 0.6445, 0.4926, 0.9337], ["O", 0.8799, 0.0373, 0.8289], ["Tm", 0.7102, 0.0026, 0.6841], ["Tm", 0.2812, 0.4737, 0.805], ["O", 0.2803, 0.6574, 0.7758], ["O", 0.8004, 0.0828, 0.7731], ["O", 0.345, 0.7105, 0.6619]]}, "structure_after_r2scan": {"lattice_angstrom": [[9.567, 5.524, 0.0], [-9.567, 5.524, 0.0], [0.0, 0.0, 45.134]], "sites_fractional": [["Ga", 0.0116, 0.503, 0.6199], ["Ga", 0.1639, 0.8285, 0.6204], ["Ga", 0.9944, 0.9884, 0.6224], ["Ga", 0.1669, 0.3319, 0.62], ["Ga", 0.3383, 0.6778, 0.6208], ["Ga", 0.3268, 0.1568, 0.6217], ["Ga", 0.494, 0.4901, 0.6229], ["Ga", 0.6654, 0.8274, 0.6213], ["Ga", 0.5088, 0.0018, 0.622], ["Ga", 0.6678, 0.3311, 0.6212], ["Ga", 0.8281, 0.6588, 0.6209], ["Ga", 0.8383, 0.1697, 0.6208], ["N", 0.1706, 0.6689, 0.6054], ["N", 0.3364, 0.9957, 0.608], ["N", 0.162, 0.1602, 0.6077], ["N", 0.3344, 0.5032, 0.6082], ["N", 0.5064, 0.837, 0.6065], ["N", 0.4967, 0.3261, 0.6079], ["N", 0.6608, 0.6588, 0.6075], ["N", 0.8327, 0.9973, 0.6081], ["N", 0.6704, 0.1673, 0.6068], ["N", 0.8373, 0.4965, 0.6076], ["N", 0.9959, 0.8265, 0.6068], ["N", 0.0028, 0.3324, 0.6059], ["Ga", 0.1672, 0.6671, 0.5632], ["Ga", 0.3343, 0.9994, 0.5646], ["Ga", 0.1657, 0.1654, 0.5644], ["Ga", 0.3341, 0.5011, 0.5646], ["Ga", 0.501, 0.8342, 0.5639], ["Ga", 0.4995, 0.3325, 0.5645], ["Ga", 0.6655, 0.6655, 0.5644], ["Ga", 0.8334, 0.9997, 0.5646], ["Ga", 0.6669, 0.1665, 0.5641], ["Ga", 0.834, 0.4996, 0.5643], ["Ga", 0.9994, 0.8326, 0.564], ["Ga", 0.0001, 0.3331, 0.5635], ["N", 0.0, 0.5, 0.5499], ["N", 0.1667, 0.8333, 0.5499], ["N", 0.0, 0.0, 0.5499], ["N", 0.1667, 0.3333, 0.5499], ["N", 0.3333, 0.6667, 0.5499], ["N", 0.3333, 0.1667, 0.5499], ["N", 0.5, 0.5, 0.5499], ["N", 0.6667, 0.8333, 0.5499], ["N", 0.5, 0.0, 0.5499], ["N", 0.6667, 0.3333, 0.5499], ["N", 0.8333, 0.6667, 0.5499], ["N", 0.8333, 0.1667, 0.5499], ["Ga", 0.0, 0.5, 0.5066], ["Ga", 0.1667, 0.8333, 0.5066], ["Ga", 0.0, 0.0, 0.5066], ["Ga", 0.1667, 0.3333, 0.5066], ["Ga", 0.3333, 0.6667, 0.5066], ["Ga", 0.3333, 0.1667, 0.5066], ["Ga", 0.5, 0.5, 0.5066], ["Ga", 0.6667, 0.8333, 0.5066], ["Ga", 0.5, 0.0, 0.5066], ["Ga", 0.6667, 0.3333, 0.5066], ["Ga", 0.8333, 0.6667, 0.5066], ["Ga", 0.8333, 0.1667, 0.5066], ["N", 0.1667, 0.6667, 0.4924], ["N", 0.3333, 1.0, 0.4924], ["N", 0.1667, 0.1667, 0.4924], ["N", 0.3333, 0.5, 0.4924], ["N", 0.5, 0.8333, 0.4924], ["N", 0.5, 0.3333, 0.4924], ["N", 0.6667, 0.6667, 0.4924], ["N", 0.8333, 1.0, 0.4924], ["N", 0.6667, 0.1667, 0.4924], ["N", 0.8333, 0.5, 0.4924], ["N", 0.0, 0.8333, 0.4924], ["N", 1.0, 0.3333, 0.4924], ["Ga", 0.1667, 0.6667, 0.449], ["Ga", 0.3333, 1.0, 0.449], ["Ga", 0.1667, 0.1667, 0.449], ["Ga", 0.3333, 0.5, 0.449], ["Ga", 0.5, 0.8333, 0.449], ["Ga", 0.5, 0.3333, 0.449], ["Ga", 0.6667, 0.6667, 0.449], ["Ga", 0.8333, 1.0, 0.449], ["Ga", 0.6667, 0.1667, 0.449], ["Ga", 0.8333, 0.5, 0.449], ["Ga", 0.0, 0.8333, 0.449], ["Ga", 1.0, 0.3333, 0.449], ["N", 0.0, 0.5, 0.4348], ["N", 0.1667, 0.8333, 0.4348], ["N", 0.0, 0.0, 0.4348], ["N", 0.1667, 0.3333, 0.4348], ["N", 0.3333, 0.6667, 0.4348], ["N", 0.3333, 0.1667, 0.4348], ["N", 0.5, 0.5, 0.4348], ["N", 0.6667, 0.8333, 0.4348], ["N", 0.5, 0.0, 0.4348], ["N", 0.6667, 0.3333, 0.4348], ["N", 0.8333, 0.6667, 0.4348], ["N", 0.8333, 0.1667, 0.4348], ["Ga", 0.0, 0.5, 0.3915], ["Ga", 0.1667, 0.8333, 0.3915], ["Ga", 0.0, 0.0, 0.3915], ["Ga", 0.1667, 0.3333, 0.3915], ["Ga", 0.3333, 0.6667, 0.3915], ["Ga", 0.3333, 0.1667, 0.3915], ["Ga", 0.5, 0.5, 0.3915], ["Ga", 0.6667, 0.8333, 0.3915], ["Ga", 0.5, 0.0, 0.3915], ["Ga", 0.6667, 0.3333, 0.3915], ["Ga", 0.8333, 0.6667, 0.3915], ["Ga", 0.8333, 0.1667, 0.3915], ["N", 0.1667, 0.6667, 0.3773], ["N", 0.3333, 1.0, 0.3773], ["N", 0.1667, 0.1667, 0.3773], ["N", 0.3333, 0.5, 0.3773], ["N", 0.5, 0.8333, 0.3773], ["N", 0.5, 0.3333, 0.3773], ["N", 0.6667, 0.6667, 0.3773], ["N", 0.8333, 1.0, 0.3773], ["N", 0.6667, 0.1667, 0.3773], ["N", 0.8333, 0.5, 0.3773], ["N", 0.0, 0.8333, 0.3773], ["N", 1.0, 0.3333, 0.3773], ["H", 0.3333, 1.0, 0.3547], ["H", 0.1667, 0.1667, 0.3547], ["H", 0.3333, 0.5, 0.3547], ["H", 0.5, 0.8333, 0.3547], ["H", 0.6667, 0.6667, 0.3547], ["H", 0.6667, 0.1667, 0.3547], ["H", 0.8333, 0.5, 0.3547], ["H", 0.0, 0.8333, 0.3547], ["H", 1.0, 0.3333, 0.3547], ["Ga", 0.0013, 0.5031, 0.0003], ["Ga", 0.1679, 0.8366, 0.9985], ["Ga", 0.0015, 0.0019, 0.9995], ["Ga", 0.1671, 0.3399, 0.0009], ["Ga", 0.3318, 0.6686, 0.0022], ["Ga", 0.332, 0.1698, 0.9989], ["Ga", 0.4994, 0.5039, 0.0015], ["Ga", 0.6639, 0.8366, 0.0009], ["Ga", 0.4987, 0.0064, 0.0012], ["Ga", 0.6663, 0.3384, 0.0006], ["Ga", 0.831, 0.6704, 0.0009], ["Ga", 0.832, 0.1687, 0.0016], ["N", 0.1658, 0.6714, 0.0147], ["N", 0.3306, 0.0033, 0.0139], ["N", 0.1651, 0.1704, 0.0138], ["N", 0.3329, 0.5025, 0.0155], ["N", 0.4994, 0.8389, 0.0148], ["N", 0.4982, 0.3346, 0.0144], ["N", 0.6663, 0.6711, 0.0148], ["N", 0.8345, 0.0018, 0.0141], ["N", 0.6667, 0.1715, 0.0148], ["N", 0.8342, 0.5048, 0.0141], ["N", 0.0006, 0.8358, 0.0137], ["N", 0.9992, 0.3362, 0.0146], ["Ga", 0.1663, 0.6677, 0.0576], ["Ga", 0.3324, 0.0002, 0.0572], ["Ga", 0.1666, 0.1671, 0.0572], ["Ga", 0.3332, 0.5, 0.0582], ["Ga", 0.5001, 0.8342, 0.0578], ["Ga", 0.4994, 0.3328, 0.0574], ["Ga", 0.6668, 0.6672, 0.0579], ["Ga", 0.8339, 0.0, 0.0574], ["Ga", 0.6666, 0.1674, 0.0578], ["Ga", 0.8336, 0.5006, 0.0574], ["Ga", 0.0006, 0.8338, 0.0572], ["Ga", 0.0002, 0.334, 0.0577], ["N", 0.0, 0.5, 0.0717], ["N", 0.1667, 0.8333, 0.0717], ["N", 0.0, 0.0, 0.0717], ["N", 0.1667, 0.3333, 0.0717], ["N", 0.3333, 0.6667, 0.0717], ["N", 0.3333, 0.1667, 0.0717], ["N", 0.5, 0.5, 0.0717], ["N", 0.6667, 0.8333, 0.0717], ["N", 0.5, 0.0, 0.0717], ["N", 0.6667, 0.3333, 0.0717], ["N", 0.8333, 0.6667, 0.0717], ["N", 0.8333, 0.1667, 0.0717], ["Ga", 0.0, 0.5, 0.1151], ["Ga", 0.1667, 0.8333, 0.1151], ["Ga", 0.0, 0.0, 0.1151], ["Ga", 0.1667, 0.3333, 0.1151], ["Ga", 0.3333, 0.6667, 0.1151], ["Ga", 0.3333, 0.1667, 0.1151], ["Ga", 0.5, 0.5, 0.1151], ["Ga", 0.6667, 0.8333, 0.1151], ["Ga", 0.5, 0.0, 0.1151], ["Ga", 0.6667, 0.3333, 0.1151], ["Ga", 0.8333, 0.6667, 0.1151], ["Ga", 0.8333, 0.1667, 0.1151], ["N", 0.1667, 0.6667, 0.1293], ["N", 0.3333, 1.0, 0.1293], ["N", 0.1667, 0.1667, 0.1293], ["N", 0.3333, 0.5, 0.1293], ["N", 0.5, 0.8333, 0.1293], ["N", 0.5, 0.3333, 0.1293], ["N", 0.6667, 0.6667, 0.1293], ["N", 0.8333, 1.0, 0.1293], ["N", 0.6667, 0.1667, 0.1293], ["N", 0.8333, 0.5, 0.1293], ["N", 0.0, 0.8333, 0.1293], ["N", 1.0, 0.3333, 0.1293], ["Ga", 0.1667, 0.6667, 0.1726], ["Ga", 0.3333, 1.0, 0.1726], ["Ga", 0.1667, 0.1667, 0.1726], ["Ga", 0.3333, 0.5, 0.1726], ["Ga", 0.5, 0.8333, 0.1726], ["Ga", 0.5, 0.3333, 0.1726], ["Ga", 0.6667, 0.6667, 0.1726], ["Ga", 0.8333, 1.0, 0.1726], ["Ga", 0.6667, 0.1667, 0.1726], ["Ga", 0.8333, 0.5, 0.1726], ["Ga", 0.0, 0.8333, 0.1726], ["Ga", 1.0, 0.3333, 0.1726], ["N", 0.0, 0.5, 0.1868], ["N", 0.1667, 0.8333, 0.1868], ["N", 0.0, 0.0, 0.1868], ["N", 0.1667, 0.3333, 0.1868], ["N", 0.3333, 0.6667, 0.1868], ["N", 0.3333, 0.1667, 0.1868], ["N", 0.5, 0.5, 0.1868], ["N", 0.6667, 0.8333, 0.1868], ["N", 0.5, 0.0, 0.1868], ["N", 0.6667, 0.3333, 0.1868], ["N", 0.8333, 0.6667, 0.1868], ["N", 0.8333, 0.1667, 0.1868], ["Ga", 0.0, 0.5, 0.2302], ["Ga", 0.1667, 0.8333, 0.2302], ["Ga", 0.0, 0.0, 0.2302], ["Ga", 0.1667, 0.3333, 0.2302], ["Ga", 0.3333, 0.6667, 0.2302], ["Ga", 0.3333, 0.1667, 0.2302], ["Ga", 0.5, 0.5, 0.2302], ["Ga", 0.6667, 0.8333, 0.2302], ["Ga", 0.5, 0.0, 0.2302], ["Ga", 0.6667, 0.3333, 0.2302], ["Ga", 0.8333, 0.6667, 0.2302], ["Ga", 0.8333, 0.1667, 0.2302], ["N", 0.1667, 0.6667, 0.2444], ["N", 0.3333, 1.0, 0.2444], ["N", 0.1667, 0.1667, 0.2444], ["N", 0.3333, 0.5, 0.2444], ["N", 0.5, 0.8333, 0.2444], ["N", 0.5, 0.3333, 0.2444], ["N", 0.6667, 0.6667, 0.2444], ["N", 0.8333, 1.0, 0.2444], ["N", 0.6667, 0.1667, 0.2444], ["N", 0.8333, 0.5, 0.2444], ["N", 0.0, 0.8333, 0.2444], ["N", 1.0, 0.3333, 0.2444], ["H", 0.3333, 1.0, 0.267], ["H", 0.1667, 0.1667, 0.267], ["H", 0.3333, 0.5, 0.267], ["H", 0.5, 0.8333, 0.267], ["H", 0.6667, 0.6667, 0.267], ["H", 0.6667, 0.1667, 0.267], ["H", 0.8333, 0.5, 0.267], ["H", 0.0, 0.8333, 0.267], ["H", 1.0, 0.3333, 0.267], ["Tm", 0.3269, 0.8512, 0.8043], ["O", 0.803, 0.6431, 0.6611], ["O", 0.201, 0.249, 0.8375], ["O", 0.5836, 0.7622, 0.8315], ["O", 0.9961, 0.3345, 0.9074], ["Tm", 0.4086, 0.4172, 0.7407], ["Tm", 0.3558, 0.2391, 0.8691], ["O", 0.1577, 0.8412, 0.9571], ["O", 0.492, 0.4697, 0.8287], ["O", 0.4415, 0.0907, 0.7184], ["O", 0.4817, 0.1953, 0.8431], ["O", 0.4445, 0.6056, 0.7182], ["Tm", 0.8068, 0.8433, 0.933], ["O", 0.8153, 0.5123, 0.9055], ["O", 0.6627, 0.8214, 0.6626], ["Tm", 0.9964, 0.1784, 0.936], ["Tm", 0.9615, 0.2719, 0.746], ["O", 0.3327, 0.7598, 0.72], ["O", 0.0188, 0.5173, 0.9598], ["O", 0.5868, 0.438, 0.7207], ["O", 0.4853, 0.3441, 0.9047], ["O", 0.4645, 0.5927, 0.7761], ["Tm", 0.6756, 0.1829, 0.9367], ["Tm", 0.3358, 0.9002, 0.6855], ["O", 0.7239, 0.2454, 0.8887], ["Tm", 0.1198, 0.1539, 0.684], ["O", 0.3464, 0.286, 0.7787], ["O", 0.6169, 0.9058, 0.7294], ["O", 0.9997, 0.9993, 0.9575], ["O", 0.8495, 0.1877, 0.6617], ["O", 0.0515, 0.9981, 0.7701], ["Tm", 0.1802, 0.0094, 0.9276], ["Tm", 0.0407, 0.1226, 0.8041], ["Tm", 0.582, 0.0888, 0.7506], ["O", 0.3872, 0.0452, 0.7814], ["Tm", 0.8032, 0.0928, 0.8717], ["O", 0.3332, 0.6705, 0.9621], ["Tm", 0.5109, 0.2782, 0.8008], ["O", 0.6815, 0.6776, 0.9023], ["O", 0.5301, 0.8975, 0.7818], ["Ta", 0.8973, 0.4147, 0.8805], ["O", 0.5348, 0.0109, 0.6634], ["Ta", 0.6287, 0.6319, 0.8067], ["O", 0.0121, 0.8127, 0.9005], ["O", 0.3822, 0.8473, 0.8496], ["Ta", 0.6986, 0.9473, 0.8087], ["O", 0.6897, 0.5236, 0.7848], ["O", 0.3149, 0.4896, 0.9004], ["Tm", 0.5066, 0.0523, 0.8692], ["Ta", 0.4516, 0.741, 0.7474], ["Tm", 0.1878, 0.5411, 0.9304], ["O", 0.6717, 0.3285, 0.6623], ["Tm", 0.1916, 0.793, 0.8738], ["O", 0.8712, 0.5151, 0.8492], ["Tm", 0.8288, 0.6734, 0.8747], ["O", 0.3024, 0.1341, 0.6624], ["O", 0.9593, 0.5455, 0.7709], ["O", 0.3299, 0.7436, 0.9034], ["O", 0.1519, 0.8197, 0.6608], ["O", 0.5003, 0.5012, 0.9613], ["Tm", 0.1461, 0.3512, 0.8711], ["O", 0.7979, 0.7026, 0.8293], ["Tm", 0.6392, 0.642, 0.6872], ["Tm", 0.111, 0.6463, 0.7375], ["Tm", 0.9756, 0.7751, 0.6882], ["O", 0.7206, 0.8057, 0.7828], ["Tm", 0.9871, 0.6614, 0.9366], ["O", 0.6715, 0.3452, 0.9598], ["Tm", 0.4844, 0.2719, 0.6861], ["O", 0.3055, 0.0194, 0.8877], ["O", 0.8104, 0.7665, 0.7172], ["O", 0.7739, 0.2582, 0.7247], ["Tm", 0.9299, 0.6281, 0.8094], ["O", 0.28, 0.2295, 0.7178], ["O", 0.8279, 0.1677, 0.9606], ["O", 0.1246, 0.7775, 0.8272], ["O", 0.0506, 0.5044, 0.6597], ["O", 0.9428, 0.1083, 0.7173], ["O", 0.6548, 0.8401, 0.96], ["O", 0.1013, 0.4529, 0.7209], ["O", 0.0665, 0.586, 0.8955], ["Tm", 0.8564, 0.9268, 0.7461], ["O", 0.9871, 0.9637, 0.6633], ["Tm", 0.7629, 0.4495, 0.7457], ["O", 0.1784, 0.1955, 0.904], ["Tm", 0.425, 0.6788, 0.8689], ["O", 0.175, 0.3346, 0.661], ["O", 0.9447, 0.3077, 0.853], ["Tm", 0.3363, 0.3513, 0.9348], ["O", 0.3107, 0.1685, 0.9584], ["O", 0.5051, 0.0203, 0.9601], ["O", 0.6098, 0.9901, 0.9025], ["O", 0.2583, 0.5348, 0.8435], ["O", 0.6626, 0.271, 0.7753], ["Tm", 0.484, 0.8448, 0.938], ["Tm", 0.237, 0.5267, 0.6825], ["O", 0.4823, 0.462, 0.6638], ["Tm", 0.253, 0.0591, 0.7477], ["O", 0.8237, 0.6747, 0.9587], ["Tm", 0.8647, 0.3793, 0.6828], ["O", 0.6478, 0.0455, 0.8356], ["O", 0.9204, 0.5664, 0.7113], ["O", 0.1684, 0.3551, 0.9593], ["O", 0.1014, 0.3132, 0.7827], ["O", 0.1494, 0.8608, 0.7233], ["O", 0.8796, 0.0174, 0.9044], ["Tm", 0.6469, 0.4927, 0.9326], ["O", 0.8624, 0.0053, 0.8337], ["Tm", 0.7098, 0.0058, 0.6846], ["Tm", 0.2898, 0.44, 0.8054], ["O", 0.2832, 0.6856, 0.7731], ["O", 0.8272, 0.0792, 0.7788], ["O", 0.3439, 0.7161, 0.6606]]}, "definitions": "The barrier for holes is the channel's valence edge less the insulator's, and that for electrons is the insulator's conduction edge less the channel's. By our own rule, the glass's valence edge passes over one filled level for every 20 anions, which in oxides usually puts it 0.2 to 0.7 eV under the highest, and with nitrogen can put it further. Its conduction edge passes over up to as many empty levels that are spread over fewer than ten atoms.", "run_times": ["r²SCAN and HSE06 on the channel's crystal in our DFT code (4 atoms): 11 s on 16 vCPUs (Intel Xeon).", "melt, quench and vibrations of the glass with PET-MAD, 6 runs (99 atoms): 2,076 to 2,192 s each on 4 vCPUs (AMD EPYC).", "r²SCAN relaxation of the glass in our DFT code, 6 runs (99 atoms): 139 to 626 s each on 16 vCPUs (Intel Xeon).", "levels of the glass in our DFT code, once with HSE06 and twice with dielectric-dependent PBE0, 6 runs (99 atoms): 319 to 425 s each on 16 vCPUs (Intel Xeon).", "melt and quench of the insulator on the channel with PET-MAD, 10 runs (281 atoms): 775 to 2,144 s each on 16 vCPUs (AMD EPYC, Intel Xeon).", "r²SCAN relaxation of the stack in our DFT code, 10 runs (371 atoms): 350 to 1,173 s each on 16 vCPUs (AMD EPYC, Intel Xeon)."]}